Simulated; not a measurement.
{"formula": "BaCu2S2", "space_group": "I4_1/amd", "property": "electric field gradients and quadrupole couplings", "method": {"name": "r²SCAN", "program": "dft", "known_error": "In our tests on 74 crystals, 83 quadrupole couplings of various elements lay typically 10% from the measured ones, and within 25% four times in five, though small ones can be far off."}, "notes": ["The gradients are for atoms at rest. Vzz is the tensor's principal value of largest size. A coupling is the size of eQVzz/h, for the isotope's tabulated quadrupole moment Q (Stone, IAEA, INDC(NDS)-0833, 2021).", "The remaining notes are on the crystal's structure and ground state.", "r²SCAN puts Cu's and Ag's filled d levels too high, so such a compound's gap is typically 0.6 to 1.1 eV too narrow, and can close."], "structure": {"origin_choice": 2, "cell": {"a": 6.396, "c": 12.222}, "sites": [["Ba", "4a", 0, 0.75, 0.125], ["Cu", "8d", 0, 0, 0.5], ["S", "8e", 0, 0.25, 0.1337]], "relaxed_in": "r²SCAN", "starting_structure": "a guess, made by putting other elements into another crystal's structure, and relaxing or resizing it with learned potentials"}, "values": {"sites": {"Ba": {"Vzz_1e21_V_per_m2": 1.83, "asymmetry": 0.0, "isotope": "137Ba", "quadrupole_coupling_size_MHz": 10.4, "highest_NQR_line_MHz": 5.22}, "Cu": {"Vzz_1e21_V_per_m2": -10.5, "asymmetry": 0.14, "Vzz_axis": "towards a neighbouring S", "isotope": "63Cu", "quadrupole_coupling_size_MHz": 55.7, "highest_NQR_line_MHz": 28.0}, "S": {"Vzz_1e21_V_per_m2": -4.12, "asymmetry": 0.44, "isotope": "33S", "quadrupole_coupling_size_MHz": 6.91, "highest_NQR_line_MHz": 3.56}}}, "ground_state": {"method": "r²SCAN", "program": "dft", "energy_above_hull_meV_per_atom": 49, "magnetic_order": "none"}, "notes_on_the_results": {"notes": ["Among the atoms of Cu, Vzz lies along 4 different directions.", "By Löwdin's projections, Cu's d orbitals hold 9.78 electrons, and dxy + dx²−y² − (dxz + dyz)/2 − dz² is +0.16, with z along the axis of Vzz. These counts move charge from anions to cations, so they compare only between sites with like neighbours, and to about 0.03 electron. A positive imbalance makes Vzz more positive, but uneven p orbitals, which aren't counted, often outweigh it.", "The remaining notes are on the crystal's structure and ground state.", "The crystal lies 49 meV per atom above another structure of this formula, one from our own calculations in space group P2_1/c.", "Another structure of this formula, a measured one (COD 1521193) in space group Pnma, lies 39 meV per atom below the crystal."]}, "run_times": {"this_property": ["r²SCAN single point with electric field gradients (10 atoms, 147 k-points): 8 s on 4 vCPUs (AMD EPYC).", "r²SCAN single point (10 atoms, 147 k-points): 11 s on 4 vCPUs (AMD EPYC).", "Together these used 76 vCPU-seconds."]}}